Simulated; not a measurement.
{"material": "amorphous SiO₂/largely crystalline HfO₂ with an oxide layer of 75% Sr and 25% Eu", "family": "dipole layers between amorphous silica and largely crystalline hafnia", "design": {"dopant": "Eu", "codopant": "Sr", "share": 75}, "added_cations_1e14_per_cm2": {"Eu": 1.81, "Sr": 5.44}, "method": "Learned potentials made this structure. NEP89 quenched the two films, and PET-MAD relaxed them, and then, with every mass set to 25 u, melted the middle of the stack at 5000 K, held it at 3200 K for 4.5 ps, cooled it to 1400 K in 9 ps and then to 100 K, and relaxed it. r²SCAN in VASP at 420 eV (PAW, Γ point, dipole correction) then relaxed it for up to 12 steps, towards 0.12 eV/Å. Atoms tagged 0 stayed where the potentials put them, and those tagged 2 moved as one body. A threshold shift is the vacuum step of a blank, which is the same stack with a layer of HfO₂, less this stack's. The learned potential is poor for open 4f shells, so it melted Y in place of Eu, and only the DFT relaxation tells the two apart. There Eu is trivalent, with its 4f electrons held in the core, so their levels are left out of the gap. Our DFT code has no PAW file of Eu, Gd or Yb with 4f in the core, so VASP calculated these cells. The undoped ones are our DFT code's.", "check_against_measurements": "This method missed its check: for six elements, differences between mean shifts were 0.32 V off, where 0.25 was allowed and predicting no change gives 0.44. That supports a large change's direction, and not its size. The other quantities are unchecked. No measured shift was compared for Eu. Measured with Sr alone, in other stacks: the most negative of five caps of unknown dose (Kirsch et al., Applied Physics Letters, 2008), whose shifts were 0.25 to 0.6 V in size (Sivasubramani et al., VLSI Symposium 2007).", "limits": "There is no silicon channel, gate metal or fixed charge, and the layer was put at the interface by hand. The potentials have no explicit long-range electrostatics. PET-MAD's energies favour large dipoles more than r²SCAN's do, so it probably exaggerates differences between layers. The slab's free faces can set its gap. The melt's height is fixed by an assumed volume for each oxide, which the added thickness mostly repeats.", "note": "This is one small glass. Its step scatters from glass to glass by 0.6 to 1.2 V, depending on the layer, so only the mean of many is a prediction. A state's shares are of its weight inside VASP's PAW spheres, and another division would give other shares.", "zero_of_the_shifts": "The blank only adds HfO₂ to HfO₂, which should shift nothing, yet its vacuum step lies 0.26 ± 0.05 V from that of the stack with no layer, for an unknown cause. So the zero of these shifts is unsure by about that much, and those from the blank were mostly more negative than the measured ones.", "threshold_shift_of_all_cells_V": {"mean": -1.008, "standard_error": 0.083, "cells": 128, "mean_from_the_stack_with_no_layer": -0.743}, "r2SCAN": {"vacuum_step_hafnia_less_silica_eV": -0.19, "slab_gap_eV": 3.469, "highest_filled_state_shares": {"O": 0.9, "Si": 0.0, "Hf": 0.07, "Sr": 0.02, "Eu": 0.02}, "lowest_empty_state_shares": {"O": 0.61, "Si": 0.35, "Hf": 0.0, "Sr": 0.04, "Eu": 0.01}, "threshold_shift_V": -0.808, "largest_force_left_eV_per_angstrom": 0.039, "dopants": {"Eu": {"effective_coordination_number": 5.88, "oxygen_bond_angstrom": 2.328, "share_of_its_oxygens_on_Si": 0.42, "share_of_its_oxygens_on_Hf": 0.67}, "Sr": {"effective_coordination_number": 5.02, "oxygen_bond_angstrom": 2.492, "share_of_its_oxygens_on_Si": 0.83, "share_of_its_oxygens_on_Hf": 0.3}}, "Si_O_Si_bridges": 40, "oxygens_on_one_Si": 16, "O_O_bonds": 0}, "structure_from_the_learned_potentials": {"cell_angstrom": [10.5, 10.5, 29.0], "elements": "O O Si Si Si Si O Si O O O Si O O O O O O O O Si Si Si Si O O O O O O O Si O O O O O O Si O Si O O O Si Si Si Si O O Si Si Si O O O Si O O O O O O Si Si Si O O O O O O Hf O O O Hf O Hf O O Hf Hf O Hf O O O O Hf O Hf Hf O O O O O O O O O O O O O O O O Hf O O Hf Hf O Hf O O O O Hf Hf Hf O Hf Hf Hf Hf O O O O O O Hf O O O O Hf Hf O O Hf Sr O O O Sr O Sr O Sr Eu O O Eu O Sr Sr O", "tags": "01000011111001110101001001000010001001101101101111101111101100010011000011211122222122212221112211222121211111121222211212121221121122211211212111111111111111111", "positions_angstrom": [[1.488, 1.186, 6.916], [3.529, 1.208, 10.181], [5.208, 3.607, 6.261], [2.001, 6.512, 8.481], [0.108, 1.765, 7.611], [2.524, 10.424, 6.691], [8.297, 5.393, 11.398], [0.96, 0.949, 13.341], [4.985, 0.384, 12.241], [4.647, 9.421, 10.048], [8.76, 2.643, 10.859], [10.142, 4.735, 7.911], [2.964, 9.984, 8.209], [9.324, 0.023, 10.225], [5.53, 8.308, 12.43], [0.641, 2.093, 14.492], [0.076, 7.246, 5.117], [1.956, 9.959, 16.313], [6.92, 10.474, 6.129], [0.644, 10.022, 14.024], [5.449, 0.636, 6.463], [6.545, 5.991, 6.402], [8.28, 4.15, 10.361], [3.738, 6.014, 6.126], [5.057, 3.62, 7.877], [6.763, 3.875, 9.877], [7.717, 6.801, 5.646], [5.443, 2.107, 5.784], [2.614, 6.814, 5.293], [1.752, 9.341, 5.759], [2.11, 6.841, 10.06], [5.653, 4.68, 8.94], [9.348, 0.839, 7.102], [1.266, 7.563, 7.485], [2.24, 6.334, 12.759], [9.539, 5.99, 7.09], [3.376, 6.123, 7.71], [2.55, 1.052, 12.908], [8.848, 6.962, 11.672], [9.103, 8.836, 6.232], [5.503, 9.521, 11.434], [0.298, 1.861, 9.248], [10.342, 3.314, 7.131], [0.219, 1.291, 11.944], [9.816, 3.063, 14.916], [9.23, 7.217, 6.046], [3.786, 1.436, 11.882], [0.763, 9.175, 15.478], [4.536, 5.156, 9.938], [9.14, 4.491, 9.088], [9.891, 1.482, 10.589], [4.172, 0.146, 9.088], [1.339, 6.109, 11.445], [10.374, 4.527, 15.439], [8.388, 7.928, 10.422], [1.11, 4.558, 11.182], [5.293, 4.342, 14.95], [7.96, 9.428, 8.326], [4.224, 2.936, 11.971], [6.961, 10.051, 10.88], [6.523, 4.466, 5.835], [3.907, 4.44, 5.698], [3.986, 0.092, 5.943], [8.149, 9.446, 9.948], [1.427, 7.761, 5.869], [8.323, 10.082, 6.9], [1.124, 7.628, 15.336], [10.447, 6.945, 11.601], [5.176, 6.732, 5.935], [1.083, 5.178, 8.521], [6.45, 5.825, 8.053], [5.37, 0.556, 8.082], [7.708, 1.764, 19.748], [2.342, 5.691, 20.247], [7.549, 4.288, 22.061], [7.45, 0.866, 14.492], [2.404, 9.784, 18.303], [7.452, 8.538, 18.1], [7.55, 8.069, 23.44], [0.554, 6.823, 21.858], [4.049, 4.294, 22.07], [5.8, 5.405, 22.344], [4.047, 8.072, 23.445], [0.52, 0.152, 18.412], [5.8, 0.161, 22.352], [0.549, 4.293, 22.07], [9.299, 1.523, 23.832], [4.332, 3.366, 18.666], [2.298, 1.528, 23.84], [4.049, 2.824, 23.464], [5.799, 1.525, 23.83], [0.531, 6.777, 19.778], [7.617, 7.031, 19.652], [0.809, 2.913, 18.081], [2.299, 9.22, 23.877], [2.299, 3.973, 23.883], [5.8, 0.662, 20.036], [8.897, 2.593, 16.23], [9.296, 3.969, 23.882], [0.552, 9.547, 22.06], [4.042, 1.575, 21.877], [2.067, 8.135, 19.467], [2.298, 6.778, 23.823], [9.82, 9.312, 16.296], [7.548, 1.571, 21.875], [9.335, 2.906, 19.772], [4.136, 8.647, 18.171], [5.875, 5.626, 20.118], [7.679, 5.727, 18.144], [5.813, 4.752, 18.196], [7.768, 0.621, 18.043], [4.037, 6.823, 21.86], [6.964, 1.567, 16.204], [0.551, 8.07, 23.445], [5.801, 9.216, 23.872], [2.299, 0.166, 22.358], [7.549, 9.543, 22.054], [9.539, 8.121, 19.42], [5.829, 8.185, 19.954], [4.048, 9.548, 22.06], [5.823, 9.703, 18.404], [0.549, 2.824, 23.464], [3.89, 1.799, 19.802], [9.3, 6.773, 23.812], [0.558, 1.748, 19.707], [9.299, 5.404, 22.344], [2.299, 5.41, 22.349], [4.018, 7.158, 19.688], [6.992, 3.045, 18.297], [5.802, 3.97, 23.883], [8.288, 7.412, 13.097], [2.353, 0.366, 20.198], [5.797, 6.776, 23.81], [0.551, 1.575, 21.877], [7.549, 2.822, 23.46], [9.285, 5.717, 20.267], [9.19, 0.358, 20.191], [9.298, 9.214, 23.87], [0.665, 5.61, 18.186], [9.231, 9.68, 18.189], [9.301, 0.16, 22.353], [3.89, 4.94, 14.471], [7.548, 6.817, 21.856], [2.364, 4.364, 18.462], [7.008, 9.092, 14.433], [6.249, 4.552, 13.647], [6.014, 5.134, 16.186], [4.019, 5.867, 18.212], [4.601, 5.893, 12.264], [8.849, 3.33, 13.69], [2.98, 1.912, 15.96], [2.549, 4.179, 16.533], [8.208, 5.52, 14.56], [9.442, 4.165, 17.942], [3.803, 0.747, 18.088], [2.241, 2.926, 20.08], [1.862, 5.64, 14.978], [5.386, 2.727, 15.433], [6.826, 2.383, 12.728], [2.692, 3.582, 9.875], [5.927, 10.343, 16.466]]}, "structure_after_r2SCAN": {"cell_angstrom": [10.5, 10.5, 29.0], "elements": "O O Si Si Si Si O Si O O O Si O O O O O O O O Si Si Si Si O O O O O O O Si O O O O O O Si O Si O O O Si Si Si Si O O Si Si Si O O O Si O O O O O O Si Si Si O O O O O O Hf O O O Hf O Hf O O Hf Hf O Hf O O O O Hf O Hf Hf O O O O O O O O O O O O O O O O Hf O O Hf Hf O Hf O O O O Hf Hf Hf O Hf Hf Hf Hf O O O O O O Hf O O O O Hf Hf O O Hf Sr O O O Sr O Sr O Sr Eu O O Eu O Sr Sr O", "tags": "01000011111001110101001001000010001001101101101111101111101100010011000011211122222122212221112211222121211111121222211212121221121122211211212111111111111111111", "positions_angstrom": [[1.488, 1.186, 6.916], [3.544, 1.227, 10.152], [5.208, 3.607, 6.261], [2.001, 6.512, 8.481], [0.108, 1.765, 7.611], [2.524, 10.424, 6.691], [8.443, 5.417, 11.354], [1.06, 0.891, 13.212], [5.09, 0.472, 12.169], [4.684, 9.44, 10.058], [8.784, 2.624, 10.788], [10.142, 4.735, 7.911], [2.964, 9.984, 8.209], [9.405, 0.01, 10.193], [5.638, 8.391, 12.433], [0.783, 2.002, 14.383], [0.076, 7.246, 5.117], [2.158, 9.879, 15.993], [6.92, 10.474, 6.129], [0.711, 9.93, 13.765], [5.449, 0.636, 6.463], [6.545, 5.991, 6.402], [8.312, 4.16, 10.354], [3.738, 6.014, 6.126], [5.057, 3.62, 7.877], [6.769, 3.918, 9.913], [7.717, 6.801, 5.646], [5.443, 2.107, 5.784], [2.614, 6.814, 5.293], [1.752, 9.341, 5.759], [2.144, 6.878, 10.032], [5.653, 4.68, 8.94], [9.348, 0.839, 7.102], [1.266, 7.563, 7.485], [2.385, 6.374, 12.668], [9.539, 5.99, 7.09], [3.376, 6.123, 7.71], [2.66, 0.97, 12.852], [8.946, 6.994, 11.62], [9.103, 8.836, 6.232], [5.584, 9.581, 11.415], [0.335, 1.88, 9.224], [10.342, 3.314, 7.131], [0.355, 1.337, 11.835], [9.986, 3.004, 14.741], [9.23, 7.217, 6.046], [3.841, 1.459, 11.827], [0.891, 9.14, 15.231], [4.524, 5.175, 9.912], [9.099, 4.47, 9.034], [9.938, 1.483, 10.548], [4.172, 0.146, 9.088], [1.399, 6.182, 11.426], [10.559, 4.459, 15.255], [8.441, 7.928, 10.368], [1.064, 4.644, 11.183], [5.534, 4.35, 14.67], [7.96, 9.428, 8.326], [4.182, 2.979, 11.95], [7.035, 10.092, 10.841], [6.523, 4.466, 5.835], [3.907, 4.44, 5.698], [3.986, 0.092, 5.943], [8.209, 9.454, 9.928], [1.427, 7.761, 5.869], [8.323, 10.082, 6.9], [1.172, 7.583, 15.125], [10.542, 7.072, 11.573], [5.176, 6.732, 5.935], [1.083, 5.178, 8.521], [6.45, 5.825, 8.053], [5.37, 0.556, 8.082], [7.978, 1.777, 19.43], [2.634, 5.688, 19.899], [7.84, 4.292, 21.697], [7.695, 0.818, 14.308], [2.655, 9.783, 17.978], [7.719, 8.567, 17.787], [7.841, 8.073, 23.076], [0.845, 6.826, 21.494], [4.34, 4.298, 21.706], [6.091, 5.408, 21.98], [4.339, 8.076, 23.082], [0.787, 0.153, 18.093], [6.091, 0.164, 21.988], [0.84, 4.297, 21.706], [9.59, 1.527, 23.468], [4.643, 3.393, 18.442], [2.589, 1.532, 23.476], [4.34, 2.828, 23.1], [6.091, 1.529, 23.466], [0.836, 6.778, 19.421], [7.897, 7.061, 19.318], [1.06, 2.944, 17.816], [2.591, 9.224, 23.513], [2.59, 3.976, 23.519], [6.06, 0.658, 19.709], [9.081, 2.549, 16.044], [9.587, 3.972, 23.518], [0.843, 9.551, 21.696], [4.333, 1.579, 21.513], [2.339, 8.133, 19.13], [2.589, 6.782, 23.459], [9.974, 9.363, 16.043], [7.839, 1.574, 21.511], [9.609, 2.869, 19.496], [4.399, 8.677, 17.868], [6.16, 5.639, 19.796], [7.898, 5.804, 17.806], [6.071, 4.77, 17.918], [7.994, 0.622, 17.749], [4.328, 6.827, 21.496], [7.189, 1.582, 15.97], [0.842, 8.074, 23.081], [6.092, 9.22, 23.508], [2.59, 0.17, 21.994], [7.84, 9.547, 21.69], [9.822, 8.102, 19.079], [6.096, 8.178, 19.619], [4.339, 9.551, 21.696], [6.093, 9.7, 18.133], [0.84, 2.827, 23.1], [4.16, 1.78, 19.467], [9.592, 6.777, 23.448], [0.834, 1.742, 19.38], [9.59, 5.408, 21.98], [2.59, 5.414, 21.985], [4.276, 7.162, 19.341], [7.253, 3.077, 18.041], [6.094, 3.974, 23.519], [8.372, 7.427, 13.036], [2.634, 0.346, 19.867], [6.089, 6.78, 23.446], [0.842, 1.579, 21.513], [7.84, 2.825, 23.096], [9.594, 5.691, 19.871], [9.455, 0.342, 19.85], [9.589, 9.217, 23.506], [1.045, 5.648, 17.803], [9.482, 9.715, 17.944], [9.592, 0.164, 21.989], [4.157, 5.064, 14.305], [7.839, 6.821, 21.492], [2.653, 4.307, 18.167], [7.189, 9.046, 14.422], [6.451, 4.579, 13.346], [6.33, 5.053, 15.908], [4.304, 5.887, 17.859], [4.759, 6.058, 12.157], [9.027, 3.267, 13.506], [3.29, 1.78, 15.571], [2.891, 3.994, 16.273], [8.412, 5.477, 14.396], [9.689, 4.24, 17.708], [3.983, 0.784, 17.744], [2.526, 2.901, 19.756], [2.058, 5.603, 14.879], [5.64, 2.712, 15.065], [6.927, 2.332, 12.614], [2.685, 3.617, 9.952], [6.083, 10.41, 16.233]]}, "run_times": ["melt and quench of 2 cells with the learned potential PET-MAD, 64 runs (161 atoms): 1,931 to 5,747 s each on 4 vCPUs (AMD EPYC, Intel Xeon).", "r²SCAN relaxation in VASP, 128 runs (161 atoms): 1,063 to 5,224 s each on 16 vCPUs (AMD EPYC, Intel Xeon).", "HSE06 single point in VASP, 4 runs (161 atoms): 1,303 to 2,457 s each on 16 vCPUs (AMD EPYC, Intel Xeon)."]}